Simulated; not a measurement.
{"formula": "UMn2Si2", "space_group": "I4/mmm", "property": "magnetic ground state among collinear orders", "method": {"name": "r²SCAN", "program": "dft", "known_error": "On compounds of Ce, Yb and the actinides in our tests, it told rightly whether a magnet has a net moment or is an antiferromagnet in 29 of 41, and gave moments to 30 of 43 that have no magnetic order."}, "notes": ["The moments are spins alone, and a site's is that within a sphere whose radius is about 0.4 of its atom's shortest bond.", "The values with spin–orbit coupling rest on a further run, with no atom moved and the spins started along c. All the others leave it out.", "A partly filled 5f shell has several states in r²SCAN, and a calculation can end in one that is up to 0.1 eV per atom above the lowest, with another gap and another ranking of the magnetic orders. In our tests, r²SCAN's volumes for metals with moments on uranium ran from 4% too small to 7% too large.", "The moments on uranium are the spins alone, without the orbital moment, which opposes the spin and is usually as large or larger. The real moments on uranium, and their order, may be quite different, and in many such metals they vanish.", "The fillings of the 5f orbitals in these states weren't compared, so some of the difference between them may not be a coupling of the spins.", "DFT can miss strong correlation in the 5f bands of uranium, so the real states at the Fermi level may be quite different.", "r²SCAN can give a metal moments that are too large, or that the real one lacks, and can choose the wrong order.", "r²SCAN's large moments on Mn made several metals' volumes over 5% too large in our tests."], "caution": "Some of these results are doubtful; see the notes after them.", "structure": {"cell": {"a": 4.004, "c": 10.366}, "sites": [["U", "2a", 0, 0, 0], ["Mn", "4d", 0, 0.5, 0.25], ["Si", "4e", 0, 0, 0.3858]], "relaxed_in": "r²SCAN", "starting_structure": "a measured one from the Crystallography Open Database"}, "values": {"magnetic_order": "antiferromagnetic", "kind_of_order_is_decided_in_this_method": true, "net_moment_μB_per_formula_unit": 0.0, "site_moments_μB": {"U": [2.31, -2.31], "Mn": [3.13, -3.13]}, "with_spin_orbit": {"sizes_of_spin_moments_μB": {"U": 2.07, "Mn": 3.18}}, "without_it_on_the_same_k_points": {"sizes_of_spin_moments_μB": {"U": 2.27, "Mn": 3.19}}, "list_of_orders": [{"order": "the ground state's order (spins opposed in half of the Mn–Mn pairs at 2.83 Å, 3/4 of the Mn–U pairs at 3.27 Å and half of the Mn–Mn pairs at 5.18 Å)", "energy_meV_per_magnetic_atom": -150}, {"order": "spins opposed in all of the Mn–Mn pairs at 2.83 Å, half of the Mn–U pairs at 3.27 Å and none of the Mn–Mn pairs at 5.18 Å", "energy_meV_per_magnetic_atom": -141}, {"order": "Mn opposed to U (spins opposed in none of the Mn–Mn pairs at 2.83 Å, all of the Mn–U pairs at 3.27 Å and none of the Mn–Mn pairs at 5.18 Å)", "energy_meV_per_magnetic_atom": -103}, {"order": "parallel spins", "energy_meV_per_magnetic_atom": 0}]}, "ground_state": {"method": "r²SCAN", "program": "dft", "energy_above_hull_meV_per_atom": 0}, "notes_on_the_results": {"notes": ["By their coarse meshes of k-points, the list's energies can be several meV off.", "Its volume ends 6% larger than in the measured structure from which it began, which is beyond the usual error.", "Spins are opposed in half of the Mn–Mn pairs at 2.83 Å and in 3/4 of the Mn–U pairs at 3.27 Å. The spins form alternating (101) layers, 0.9 to 1.9 Å apart.", "This is the lowest state found from 23 collinear starts. The list's distances and energies, per U or Mn atom, are from rougher runs with fewer k-points, on one structure close to the final one. With the two compared states relaxed and with the full k-points, this state lies 90 meV per U or Mn atom below parallel spins. The list leaves out further states, from −78 up.", "In its magnetic order, a distortion strains the crystal by up to 1.3% and shifts atoms by up to 0.03 Å, which is averaged out in the structure that is given.", "Spin–orbit coupling takes the ground state's density of states at the Fermi level from 0.38 to 0.51 per eV per atom."]}}